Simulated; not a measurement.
{"title": "GeH₃Cl(g) → GeH₃* + Cl*, at the two atoms of one dimer (bare Ge and bare Ge) on otherwise H-covered Ge(001)-2×1", "sort": "dissociative adsorption", "process": "epitaxy on Ge from the vapour, or its doping, pretreatment or contamination", "equation": "GeH₃Cl(g) → GeH₃* + Cl*", "surface": "H-covered Ge(001)-2×1: rows of dimers, eight to a cell. Each dangling bond bears H, except at the reacting site. The site is the two atoms of one dimer (Ge and Ge), which are bare. What it costs to uncover a site isn't counted. In the equation, * marks a group on the surface.", "molecules": ["chlorogermane"], "series": [{"series": "dissociative adsorption, as the reaction changes (crystal: Ge; face: (001)-2×1; cover of the other sites: H; at the two atoms of one dimer (bare Ge and bare Ge))", "what_changes": "the reaction", "here": "GeH₃Cl(g) → GeH₃* + Cl*"}, {"series": "dissociative adsorption, as the crystal changes (reaction: GeH₃Cl(g) → GeH₃* + Cl*; face: (001)-2×1; cover of the other sites: H; site: the two atoms of one dimer)", "what_changes": "the crystal", "here": "Ge, at the two atoms of one dimer (bare Ge and bare Ge)"}, {"series": "dissociative adsorption, as the face changes (reaction: GeH₃Cl(g) → GeH₃* + Cl*; crystal: Ge; cover of the other sites: H)", "what_changes": "the face", "here": "(001)-2×1, at the two atoms of one dimer (bare Ge and bare Ge)"}], "method": {"slab": "The slab has 7 atomic layers, and was built at the bulk's r²SCAN+rVV10 lattice constants. Its lowest two layers are held, as is the underside's ending of H. The top's reconstruction and cover were chosen, and weren't tested against others. For this record DFT relaxed all but the 64 held atoms of the slab's 158 (Ge₁₁₂H₄₆), in a periodic cell of 16.00 by 16.00 Å at 90° (2.56 nm²) that is 27.5 Å high.", "dft": "Plane-wave PAW DFT in our DFT code, with a cutoff of 510 eV (around which the plane waves fade out), the single k-point (0.25, 0.25), Gaussian smearing of 0.02 eV and a dipole correction. Each gas is one molecule in a box, at the same cutoff. Structures were converged on r²SCAN+rVV10's own forces, to 0.03 eV/Å unless a doubt says otherwise, by our optimiser, in which a learned potential only chooses the next point. Each energy is then a single point with a search for lower electronic states, magnetic ones included. The values in HSE06-D3(BJ), rev-vdW-DF2 and RPBE are such single points on r²SCAN+rVV10's structures, and not those methods' own minima or saddles. RPBE has no dispersion term, so can put a state that dispersion binds, as it does a large adsorbed molecule, far too high.", "search": "Paths were searched with the potential PET-MAD (PET-MAD-S 1.6, learned from r²SCAN without spin), with D3(BJ) added. From 2 choices of reacting atoms it relaxed 109 poses with the bonds half made, tried to climb from 16 of them to saddles, and drove the bonds from 10 other starts, and found 8 paths, repeats included. 4 of the lowest paths were then tried in DFT. The record gives one that runs downhill from the gas if there is one, and otherwise the lowest, preferring those without side reactions. Each saddle has a negative curvature in DFT, and was followed down on both sides. A lower path, or another reaction altogether, may exist. Any barrier between the gas and the path's start wasn't searched for in DFT.", "clusters": "A value “on a cluster” is the slab's in HSE06-D3(BJ), plus the named method's less HSE06-D3(BJ)'s on H15ClGe10, which is cut from each structure around the reacting atoms, with H on its 12 cut bonds. A gas is its own cluster. Those runs are our DFT code's, all-electron and scalar-relativistic, with the functionals in x2c-TZVPPall with added diffuse functions, and with no counterpoise correction. Whatever the cluster leaves out, such as most of a molecule's binding by dispersion, stays the hybrid's. As a test of the cut, the change from r²SCAN+rVV10 to HSE06-D3(BJ) in the barrier differs by 0.04 eV between cluster and slab, or 10% of that value.", "zero_point_terms": "They are harmonic, from the vibrations of 11 atoms at and around the reacting bonds, with all the others held. Each is for r²SCAN+rVV10's own states, and needn't suit a method whose value is between others.", "warnings": "The optimiser's points go through the program's interface for dynamics, which can warn of a trajectory's energy whenever the search jumps to an unrelated structure. A real change of electronic state at a given structure shows against its single point, and is then listed as a doubt."}, "known_errors": ["This sort of step missed our check against measurements. Against 3 measured activation energies of hydrides' and HCl's sticking on Si(001) and Ge(001), with zero-point terms added and the lowest of our mechanisms for each, r²SCAN+rVV10 was off by 0.33 eV on average (98% of their mean size), and too low in each. On the same structures the error was 0.26 eV (77%) in HSE06-D3(BJ), 0.21 eV (62%) in rev-vdW-DF2, 0.19 eV (57%) in RPBE. An apparent activation energy of sticking is only a rough measure of the saddle's energy from the gas.", "In 94 random steps of this kind, a second search with two to four times the tries found a path more than 0.1 eV lower, or one with no barrier, in 6, where barriers averaged 1.0 eV. Six slower ones hadn't ended, and neither search can find a mechanism that wasn't among its routes.", "On our structures, mostly of non-metals, VASP's single points repeated 133 of r²SCAN+rVV10's barriers to 0.008 eV on average (1% of their mean size), and 159 reaction energies to 0.012 eV (1%). A finer k-mesh moved such values by under 0.01 eV on average (under 1%), and by 0.17 eV at most.", "Energies are electronic ones, extrapolated to no smearing, with no zero-point, thermal or entropy terms and no spin–orbit coupling. They hold for this slab and coverage, and the slab's size wasn't varied for this case."], "reacting_bonds": {"site_and_mechanism": "GeH₃ goes to a surface Ge atom and Cl to the other", "bonds_to_form": ["Ge159–Ge11", "Cl160–Ge12"], "bonds_to_break": ["Ge159–Cl160"]}, "outcome": "One saddle was found on the path.", "values": [{"quantity": "barrier", "definition": "The energy of the saddle less that of the adsorbed complex. The path itself starts 0.15 eV above the latter, and no barrier between those two was calculated.", "eV": {"r²SCAN+rVV10": 0.45, "HSE06-D3(BJ)": 0.49, "rev-vdW-DF2": 0.49, "RPBE": 0.23, "ωB97M-V on a cluster": 0.63}, "agreement": "The slab's 3 methods with dispersion span 0.04 eV, or 9% of r²SCAN+rVV10's value.", "zero_point_term_to_add_eV": {"r²SCAN+rVV10": -0.02}}, {"quantity": "saddle's energy from the gas", "definition": "The energy of the saddle less that of the reactants apart. It's negative where the saddle lies below the gas's level.", "eV": {"r²SCAN+rVV10": -0.18, "HSE06-D3(BJ)": -0.27, "rev-vdW-DF2": -0.08, "RPBE": 0.39, "ωB97M-V on a cluster": -0.14}, "agreement": "The slab's 3 methods with dispersion agree on the sign, and span 0.19 eV, or 106% of r²SCAN+rVV10's value. RPBE, without dispersion, has the opposite sign to r²SCAN+rVV10.", "zero_point_term_to_add_eV": {"r²SCAN+rVV10": 0.01}}, {"quantity": "reverse barrier", "definition": "The energy of the saddle less that of the path's end.", "eV": {"r²SCAN+rVV10": 1.85, "HSE06-D3(BJ)": 1.88, "rev-vdW-DF2": 1.6, "RPBE": 1.62, "ωB97M-V on a cluster": 1.97}, "agreement": "The slab's 3 methods with dispersion span 0.28 eV, or 15% of r²SCAN+rVV10's value.", "zero_point_term_to_add_eV": {"r²SCAN+rVV10": 0.0}}, {"quantity": "largest rise", "definition": "Each method's own largest rise from one state to a later one, between the reactants and the products, among the states that it calculated. In r²SCAN+rVV10 it's from the adsorbed complex to the saddle.", "eV": {"r²SCAN+rVV10": 0.45, "HSE06-D3(BJ)": 0.49, "rev-vdW-DF2": 0.49, "RPBE": 0.39, "ωB97M-V on a cluster": 0.63}, "agreement": "The slab's 3 methods with dispersion span 0.04 eV, or 9% of r²SCAN+rVV10's value.", "zero_point_term_to_add_eV": {"r²SCAN+rVV10": -0.02}}, {"quantity": "adsorption energy", "definition": "The energy of the adsorbed complex less that of the reactants apart. It's negative where the gas binds, before it reacts. Only places near the reacting sites were searched.", "eV": {"r²SCAN+rVV10": -0.64, "HSE06-D3(BJ)": -0.76, "rev-vdW-DF2": -0.57, "RPBE": 0.17, "ωB97M-V on a cluster": -0.77}, "agreement": "The slab's 3 methods with dispersion agree on the sign, and span 0.19 eV, or 30% of r²SCAN+rVV10's value. RPBE, without dispersion, has the opposite sign to r²SCAN+rVV10.", "zero_point_term_to_add_eV": {"r²SCAN+rVV10": 0.03}}, {"quantity": "reaction energy", "definition": "The energy of the path's end less that of the reactants apart. It's negative where the step releases energy. The product is the minimum in which this path ends, and may not be the lowest.", "eV": {"r²SCAN+rVV10": -2.03, "HSE06-D3(BJ)": -2.15, "rev-vdW-DF2": -1.68, "RPBE": -1.22, "ωB97M-V on a cluster": -2.11}, "agreement": "The slab's 3 methods with dispersion agree on the sign, and span 0.47 eV, or 23% of r²SCAN+rVV10's value. RPBE, without dispersion, has the same sign as r²SCAN+rVV10.", "zero_point_term_to_add_eV": {"r²SCAN+rVV10": 0.01}}], "rate_constants": {"about": "log₁₀ of rates in s⁻¹ over one saddle at one site, by harmonic transition-state theory. Each takes its method's energies, and r²SCAN+rVV10's quantum vibrations of the atoms that the zero-point terms cover, with those under 50 cm⁻¹ raised to that. The spread is that of the methods with dispersion. It isn't the whole error, since tunnelling, other paths, anharmonic motion and the other atoms' entropy are left out. None is given where a barrier is too low for the theory, or from a molecule that the method binds by under 3kT. They haven't been checked against measurements, and aren't rates of growth or etching.", "tables": [{"of": "From the gas over the saddle. It's for a free site and an ideal gas at 1 Torr, and holds while adsorbed molecules mostly desorb again. None is given where they would mostly fill the site.", "rates": [{"celsius": 300, "log10_per_second": {"r²SCAN+rVV10": 2.6, "HSE06-D3(BJ)": 3.4, "rev-vdW-DF2": 1.7, "RPBE": -2.4, "ωB97M-V on a cluster": 2.3}, "spread_in_decades": 1.7}, {"celsius": 400, "log10_per_second": {"r²SCAN+rVV10": 2.5, "HSE06-D3(BJ)": 3.1, "rev-vdW-DF2": 1.7, "RPBE": -1.8, "ωB97M-V on a cluster": 2.2}, "spread_in_decades": 1.4}, {"celsius": 500, "log10_per_second": {"r²SCAN+rVV10": 2.4, "HSE06-D3(BJ)": 3.0, "rev-vdW-DF2": 1.8, "RPBE": -1.3, "ωB97M-V on a cluster": 2.2}, "spread_in_decades": 1.2}]}, {"of": "From the adsorbed complex over the saddle. The molecule can desorb instead, so this doesn't rank gases by how readily they react.", "rates": [{"celsius": 300, "log10_per_second": {"r²SCAN+rVV10": 8.4, "HSE06-D3(BJ)": 8.1, "rev-vdW-DF2": 8.1, "RPBE": null, "ωB97M-V on a cluster": 6.9}, "spread_in_decades": 1.5}, {"celsius": 400, "log10_per_second": {"r²SCAN+rVV10": 9.0, "HSE06-D3(BJ)": 8.7, "rev-vdW-DF2": 8.8, "RPBE": null, "ωB97M-V on a cluster": 7.7}, "spread_in_decades": 1.3}, {"celsius": 500, "log10_per_second": {"r²SCAN+rVV10": 9.5, "HSE06-D3(BJ)": 9.2, "rev-vdW-DF2": 9.2, "RPBE": null, "ωB97M-V on a cluster": 8.3}, "spread_in_decades": 1.2}]}, {"of": "Backwards from the path's end over the saddle.", "rates": [{"celsius": 300, "log10_per_second": {"r²SCAN+rVV10": -4.1, "HSE06-D3(BJ)": -4.5, "rev-vdW-DF2": -2.0, "RPBE": -2.1, "ωB97M-V on a cluster": -5.2}, "spread_in_decades": 3.2}, {"celsius": 400, "log10_per_second": {"r²SCAN+rVV10": -1.7, "HSE06-D3(BJ)": -2.0, "rev-vdW-DF2": 0.1, "RPBE": 0.0, "ωB97M-V on a cluster": -2.6}, "spread_in_decades": 2.7}, {"celsius": 500, "log10_per_second": {"r²SCAN+rVV10": 0.0, "HSE06-D3(BJ)": -0.2, "rev-vdW-DF2": 1.6, "RPBE": 1.5, "ωB97M-V on a cluster": -0.7}, "spread_in_decades": 2.3}]}]}, "states": {"about": "All of these are r²SCAN+rVV10's, unless a key names another method. An atom's number is its place in the cell, and a bonded neighbour is any atom within about 1.3 times the sum of the covalent radii, which at a saddle can be a mere contact. Energies count from the surface before the step, with any arriving gas far away. An imaginary wavenumber is from DFT's curvature along a direction that the optimiser's model gave, so its size is a lower limit. Stiff vibrations are the harmonic ones above 1300 cm⁻¹, of the atoms around the reacting bonds alone. Bader's charges are left out where their basins were doubtful, and on a slab with covalent bonds between like atoms, where their signs can mislead. Löwdin's are on another scale, and are too positive by the electrons that their orbitals miss, as their mean shows. A slab's gap and edges are those of the whole thin slab at its k-points, surface states and underside included, so they aren't the material's own. Those points omit Γ, so they can overstate even the slab's gap, and serve only to compare states. Where a molecule has no bound empty level, its LUMO is a state of its box. The dipole is the whole cell's, and is positive where its positive end is on top.", "in_order": [{"state": "the surface before the step", "is": "a minimum", "bonded_neighbours_Å": {"Ge11": "Ge23 2.43, Ge27 2.44, Ge12 2.50", "Ge12": "Ge11 2.50, Ge28 2.52, Ge24 2.52"}, "loewdin_charges_e": {"Ge11": 0.21, "Ge12": -0.1, "mean of all atoms": 0.03}, "gap_eV": {"r²SCAN+rVV10": 1.12, "HSE06-D3(BJ)": 1.5}, "band_edges_from_the_vacuum_eV": {"r²SCAN+rVV10": {"highest_filled": -5.08, "lowest_empty": -3.97}, "HSE06-D3(BJ)": {"highest_filled": -5.24, "lowest_empty": -3.74}}, "dipole_e_Å": 0.15}, {"state": "the arriving gas", "is": "a molecule of GeH₃Cl", "lengths_Å": {"Ge159–Cl160": 2.16}, "stiff_vibrations_per_cm": [2168, 2184, 2184], "bonded_neighbours_Å": {"Ge159": "H161 1.52, H163 1.52, H162 1.52, Cl160 2.16", "Cl160": "Ge159 2.16"}, "loewdin_charges_e": {"Ge159": 0.65, "Cl160": -0.29, "mean of all atoms": 0.05}, "homo_lumo_gap_eV": {"r²SCAN+rVV10": 6.65, "HSE06-D3(BJ)": 7.32}}, {"state": "the adsorbed complex", "is": "a minimum off the path, the lowest that was found with the gas whole, which may lie at another site", "energy_eV": -0.64, "lengths_Å": {"Ge159–Cl160": 2.25, "Cl160–Ge11": 2.56, "Ge159–H154": 2.39}, "stiff_vibrations_per_cm": [2162, 2203, 2208], "bonded_neighbours_Å": {"Ge11": "Ge27 2.47, Ge23 2.47, Ge12 2.54, Cl160 2.56", "H154": "Ge10 1.57", "Ge159": "H161 1.51, H163 1.51, H162 1.51, Cl160 2.25", "Cl160": "Ge159 2.25, Ge11 2.56"}, "loewdin_charges_e": {"Ge11": 0.21, "H154": -0.07, "Ge159": 0.59, "Cl160": -0.15, "mean of all atoms": 0.03}, "gap_eV": {"r²SCAN+rVV10": 1.68, "HSE06-D3(BJ)": 2.06}, "dipole_e_Å": 0.37, "other_bonds_since_the_reactants": "Ge11–Cl160 formed"}, {"state": "the path's start", "is": "a minimum", "energy_eV": -0.49, "lengths_Å": {"Ge159–Ge11": 3.8, "Cl160–Ge12": 2.69, "Ge159–Cl160": 2.21}}, {"state": "the saddle", "is": "a saddle", "energy_eV": -0.18, "lengths_Å": {"Ge159–Ge11": 3.04, "Cl160–Ge12": 2.41, "Ge159–Cl160": 2.41}, "angles_deg": {"Cl160–Ge159–Ge11": 78, "Ge159–Cl160–Ge12": 105}, "imaginary_wavenumber_per_cm": 155, "stiff_vibrations_per_cm": [2096, 2135, 2182], "bonded_neighbours_Å": {"Ge11": "Ge12 2.48, Ge23 2.49, Ge27 2.49, Ge159 3.04", "Ge12": "Cl160 2.41, Ge24 2.44, Ge28 2.44, Ge11 2.48", "Ge159": "H161 1.52, H162 1.52, H163 1.53, Cl160 2.41, Ge11 3.04", "Cl160": "Ge159 2.41, Ge12 2.41"}, "loewdin_charges_e": {"Ge11": -0.14, "Ge12": 0.22, "Ge159": 0.53, "Cl160": -0.16, "mean of all atoms": 0.03}, "gap_eV": {"r²SCAN+rVV10": 1.72, "HSE06-D3(BJ)": 2.1}, "dipole_e_Å": 0.43}, {"state": "the path's end", "is": "a minimum", "energy_eV": -2.03, "lengths_Å": {"Ge159–Ge11": 2.42, "Cl160–Ge12": 2.2, "Ge159–Cl160": 4.2}, "stiff_vibrations_per_cm": [2121, 2134, 2156], "bonded_neighbours_Å": {"Ge11": "Ge159 2.42, Ge23 2.45, Ge27 2.45, Ge12 2.51", "Ge12": "Cl160 2.20, Ge28 2.45, Ge24 2.45, Ge11 2.51", "Ge159": "H163 1.52, H161 1.53, H162 1.53, Ge11 2.42", "Cl160": "Ge12 2.20"}, "loewdin_charges_e": {"Ge11": -0.01, "Ge12": 0.31, "Ge159": 0.28, "Cl160": -0.28, "mean of all atoms": 0.03}, "gap_eV": {"r²SCAN+rVV10": 1.77, "HSE06-D3(BJ)": 2.16}, "dipole_e_Å": 0.02}]}, "structures": {"about": "Positions in Å of the reacting groups and the atoms that hold them, with the vacuum along +z. The slab is periodic in its plane, so two bonded atoms may be printed a cell apart. The minima and saddles are r²SCAN+rVV10's.", "the path's start": "Ge11 8.51 8.00 15.73; Ge12 10.97 8.00 15.06; Ge23 8.12 6.11 14.12; Ge24 11.89 5.97 14.05; Ge27 8.12 9.89 14.12; Ge28 11.89 10.03 14.05; Ge159 10.62 7.93 18.89; Cl160 12.26 8.00 17.42; H161 9.83 9.20 18.68; H162 9.86 6.65 18.59; H163 11.39 7.89 20.21", "the saddle": "Ge11 8.63 8.00 15.59; Ge12 11.06 8.00 15.08; Ge23 8.11 6.07 14.11; Ge24 11.91 5.95 14.06; Ge27 8.11 9.93 14.11; Ge28 11.91 10.05 14.06; Ge159 9.41 7.93 18.53; Cl160 11.55 7.99 17.44; H161 8.64 9.24 18.54; H162 8.64 6.63 18.46; H163 10.28 7.89 19.80", "the path's end": "Ge11 8.70 8.00 15.36; Ge12 11.22 8.00 15.27; Ge23 8.11 6.00 14.06; Ge24 11.89 5.97 14.06; Ge27 8.11 10.00 14.07; Ge28 11.89 10.03 14.06; Ge159 7.82 7.99 17.61; Cl160 12.01 8.00 17.32; H161 6.99 9.25 17.83; H162 6.91 6.77 17.78; H163 8.94 7.94 18.65"}, "run_times": ["relaxations with the learned potential PET-MAD and D3(BJ) (158 atoms): 27 s on 8 vCPUs (Intel Xeon).", "search for the step's paths with the learned potential PET-MAD and D3(BJ) (163 atoms): 4,100 s on 16 vCPUs (AMD EPYC).", "r²SCAN+rVV10 relaxation in our DFT code, with the learned potential PET-MAD choosing the steps, 4 runs (158 to 163 atoms): 108 to 522 s each on 16 vCPUs (AMD EPYC, Intel Xeon).", "r²SCAN+rVV10 single point in our DFT code, with a search for lower electronic states, 7 runs (158 to 163 atoms): 244 to 554 s each on 16 vCPUs (AMD EPYC, Intel Xeon).", "r²SCAN+rVV10 relaxation of a molecule in our DFT code, with the learned potential PET-MAD choosing the steps (5 atoms): 51 s on 8 vCPUs (Intel Xeon).", "r²SCAN+rVV10 single point of a molecule in our DFT code, with a search for lower electronic states (5 atoms): 28 s on 8 vCPUs (AMD EPYC).", "r²SCAN+rVV10 search for saddles and their ends in our DFT code, with the learned potential PET-MAD choosing the steps (163 atoms): 9,746 s on 16 vCPUs (Intel Xeon).", "rev-vdW-DF2 single point of a molecule in our DFT code, with a search for lower electronic states (5 atoms): 19 s on 8 vCPUs (AMD EPYC).", "RPBE single point of a molecule in our DFT code, with a search for lower electronic states (5 atoms): 12 s on 8 vCPUs (AMD EPYC).", "HSE06-D3(BJ) single point of a molecule in our DFT code, with a search for lower electronic states (5 atoms): 21 s on 8 vCPUs (AMD EPYC).", "rev-vdW-DF2 single point in our DFT code, with a search for lower electronic states (158 atoms): 143 s on 16 vCPUs (AMD EPYC).", "RPBE single point in our DFT code, with a search for lower electronic states (158 atoms): 138 s on 16 vCPUs (AMD EPYC).", "HSE06-D3(BJ) single point in our DFT code, with a search for lower electronic states (158 atoms): 40 s on one H200.", "rev-vdW-DF2 single points on 3 structures in our DFT code, with a search for lower electronic states (163 atoms): 568 s on 16 vCPUs (AMD EPYC).", "RPBE single points on 3 structures in our DFT code, with a search for lower electronic states (163 atoms): 1,863 s on 16 vCPUs (Intel Xeon).", "HSE06-D3(BJ) single points on 3 structures in our DFT code, with a search for lower electronic states (163 atoms): 119 s on one H100.", "r²SCAN+rVV10 force constants by finite differences in our DFT code, 4 runs (158 to 163 atoms): 803 to 2,540 s each on 16 vCPUs (AMD EPYC, Intel Xeon).", "r²SCAN+rVV10 force constants by finite differences in our DFT code (5 atoms): 81 s on 8 vCPUs (AMD EPYC).", "single points of a molecule or a capped cluster in HSE06-D3(BJ), ωB97M-V, r²SCAN+rVV10, in a triple-zeta basis, in our DFT code, 2 runs (5 to 21 atoms): 10 to 26 s each on 8 vCPUs (AMD EPYC).", "single points of a molecule or a capped cluster in HSE06-D3(BJ), ωB97M-V, r²SCAN+rVV10, in a triple-zeta basis, in our DFT code, 3 runs (26 atoms): 36 to 106 s each on 16 vCPUs (AMD EPYC, Intel Xeon)."]}